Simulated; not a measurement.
{"formula": "Cs2Na2CeSe4", "space_group": "C2/m", "property": "band gap", "method": {"name": "HSE06, without phonons or spin–orbit coupling, but for the values that name the coupling", "program": "dft", "known_error": "In our three tests on gaps that end in an empty f level, HSE06 without spin–orbit coupling lay 0 to 1.1 eV above the measured optical gap."}, "notes": ["HSE06's band edges were sought on its k-mesh, at points where the ground state's bands lie at or near their edges, and where its own levels pointed to a narrower gap. So a place that symmetry doesn't fix is usually taken from those bands, and is only rough.", "The change that spin–orbit coupling makes to the gap is from HSE06 made self-consistent with it.", "Coordinates of k are in the reciprocal axes of the conventional cell.", "The remaining notes are on the crystal's structure and ground state.", "r²SCAN leaves the 4f electron of trivalent Ce at the Fermi level, which can make an insulator a metal. A partly filled 4f shell has several states in r²SCAN, and a calculation can end in one that is up to 0.1 eV per atom above the lowest."], "caution": "The crystal's structure or ground state is in some doubt; see the notes after the results.", "structure": {"cell": {"a": 16.5, "b": 4.493, "c": 8.273, "beta": 109.95}, "sites": [["Cs", "4i", 0.136, 0, 0.5619], ["Na", "4i", 0.3206, 0, 0.0245], ["Ce", "2a", 0, 0, 0], ["Se", "4i", 0.184, 0, 0.1707], ["Se", "4i", 0.4935, 0, 0.2247]], "relaxed_in": "r²SCAN+rVV10", "starting_structure": "a calculated one from the Alexandria database"}, "values": {"band_gap_eV": 1.69, "gap_type": "indirect", "valence_top_at": "zone-boundary point k = (1, 0, −0.5)", "conduction_bottom_at": "zone-boundary point k = (0.5, 0.5, 0)", "least_direct_gap_eV": 1.96, "least_direct_gap_at": "near k = (0.17, 0.5, −0.17)", "band_gap_with_spin_orbit_eV": 1.59, "least_direct_gap_with_spin_orbit_eV": 1.8}, "ground_state": {"method": "r²SCAN+rVV10", "program": "dft", "energy_above_hull_meV_per_atom": 32, "band_gap_eV": 0.98, "magnetic_order": "none"}, "notes_on_the_results": {"notes": ["The remaining notes are on the crystal's structure and ground state.", "Its Ce comes out tetravalent, with no moment, which is doubtful in a compound without N, O, F or Cl: in our tests Ce was trivalent in all 30 such compounds that had a gap and a measured structure, though most of their formulas ask for that. So the real crystal, if it exists, may have moments on Ce, and then a narrower gap or none, whatever the method's usual error."]}, "run_times": {"this_property": ["HSE06 single point with band energies, 2 runs (9 atoms, bands at 6 k-points): 57 s (16 k-points) and 2.9 min (72 k-points) on 16 vCPUs (AMD EPYC).", "r²SCAN+SOC single point with band energies (9 atoms, 24 k-points, with a search for the band edges over many further k-points): 6 s on 16 vCPUs (AMD EPYC).", "HSE06+SOC single point with band energies (9 atoms, 16 k-points, bands at 2 k-points): 6.2 min on 16 vCPUs (Intel Xeon).", "r²SCAN single point, 2 runs (9 atoms): 9 s (36 k-points) and 36 s (144 k-points) on 4 vCPUs (Intel Xeon).", "r²SCAN single point with band energies (9 atoms, 36 k-points, bands at 86 k-points): 19 s on 16 vCPUs (Intel Xeon).", "r²SCAN single point with band energies (9 atoms, 36 k-points, bands at 44 k-points): 28 s on 4 vCPUs (Intel Xeon).", "Together these used 2.9 vCPU-hours."]}}